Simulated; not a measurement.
{"formula": "CaPt3AuB", "space_group": "P6/mmm", "property": "optical response and colour of a metal", "method": {"name": "r²SCAN", "program": "dft", "known_error": "In our tests on 21 metals, its reflectance near 633 nm missed the measured one by 4 percentage points in the median, but by 19 to 28 in copper, TiN and AuAl₂, and in an earlier test by 38 in VN."}, "notes": ["The spectrum is that of independent particles, without local fields or spin–orbit coupling. The free electrons' damping isn't calculated, but taken as 0.1 eV. The transitions between bands are smeared by 0.1 eV, and their lifetimes, which would smooth peaks and dips, are left out.", "A reflectance is a flat surface's at normal incidence, and the colour is that of its mirror reflection in daylight. They and ε are means over polarisations. The film is free-standing and has that mean ε, and the sunlight is AM1.5G. The sphere is far smaller than the wavelength, and a value for a range is a mean over photon energy.", "The lowest plasmon is taken as the first energy at which ε₁ rises through zero with an ε₂ under 2, or under 5 if that zero is sharp."], "values": {"unscreened_plasma_energy_of_free_electrons_eV": 4.65, "least_unscreened_plasma_energy_over_polarisations_eV": 3.5, "polarisation_of_plasmon_and_onset": "along c", "lowest_plasmon_eV": null, "interband_onset_eV": null, "reflectance_percent": {"450 nm": 54, "550 nm": 59, "633 nm": 59, "650 nm": 58}, "permittivity_at_633_nm": {"ε1": -5.3, "ε2": 20}, "interband_ε2": {"0.5 eV": 22, "0.75 eV": 29, "1 eV": 33, "1.25 eV": 38, "1.5 eV": 30, "2 eV": 19, "3 eV": 9.9, "5 eV": 5.6}, "plasmonic_quality_−ε1/ε2_at_633_nm": 0.26, "colour_CIELAB": {"L*": 81, "a*": -1, "b*": 4, "C*": 4}, "sunlight_absorbed_by_an_opaque_piece_percent": 39, "daylight_through_a_10_nm_film_percent": 27, "width_of_hyperbolic_range_eV": 0.0, "absorption_of_a_small_sphere_in_water_um2_per_um3": {"400 to 700 nm": 18, "700 to 1350 nm": 4.2}, "mean_interband_ε2_from_800_to_2500_nm": 32}, "structure": {"cell": {"a": 5.519, "c": 7.57}, "sites": [["Ca", "1a", 0, 0, 0], ["Ca", "1b", 0, 0, 0.5], ["Pt", "6i", 0.5, 0, 0.306], ["Au", "2c", "1/3", "2/3", 0], ["B", "2d", "1/3", "2/3", 0.5]], "relaxed_in": "r²SCAN", "starting_structure": "a calculated one, made by putting other elements into a structure from the Materials Project or the Crystallography Open Database and relaxing it with the learned potential PET-OMat"}, "ground_state": {"method": "r²SCAN", "program": "dft", "energy_above_hull_meV_per_atom": 0, "magnetic_order": "none"}, "notes_on_the_results": {"notes": ["The free electrons' plasma energy is 4.65 eV (3.5 across c and 6.4 along c). The plasmon is given for light polarised along c, where the crystal conducts best. That polarisation's ε₁ first rises through zero at 4.77 eV, but with an ε₂ of 4.5 that is too damped to count as a plasmon. With such a loss a zero counts only if its width is under a fifth of its energy, and this one's width is 3.20 eV. That polarisation has no plasmon up to 24 eV.", "Up to 8 eV, the mean ε₂ of the transitions between bands has local peaks of 44 at 1.3 eV and 5.7 at 7.4 eV. For light polarised along c, the ε₂ of the transitions between bands is already over 1 at 0.3 eV, the lowest energy that is looked at, so no onset is given.", "At 633 nm, by axis, ε is −1.5 + 18i across c and −13 + 24i along c. Depending on the polarisation, it reflects 54% across c and 68% along c, a contrast of 14 points.", "The absorption of a small sphere of it in water has no strong, clear peak between 0.5 and 5 eV, but rises to 68 μm² per μm³ by 5 eV. The sphere's plasmon needs ε₁ near −3.5 and a small ε₂.", "From 0.57 eV to 1.38 eV, ε₁ is negative for one polarisation and positive for another, and that is the widest of several such stretches. But to count as hyperbolic it has to be larger in size than ε₂ in both, and no such range is 0.05 eV wide. Within that stretch it comes nearest at 0.76 eV, where ε is 14 + 32i across c and −47 + 40i along c."]}, "run_times": {"this_property": ["r²SCAN single point with independent-particle optics (12 atoms, 384 k-points, 188 bands, k·p interpolation between the k-points): 1.7 min on 4 vCPUs (AMD EPYC)."]}}